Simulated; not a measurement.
{"formula": "Ca2SnO4", "space_group": "Pbam", "property": "point defect", "of": {"defect": "Cl on O's site", "site": ["O", "4g", 0.2274, 0.0483, 0]}, "method": {"name": "r²SCAN supercell at one k-point, searched from several starting structures in PBEsol, relaxed in VASP, given its energies by single points in our DFT code, corrected for its size, and set against HSE06's band edges, with VASP's changes of energy in a larger supercell of 224 atoms", "program": "VASP 6.6.1 for the supercells' structures, with our DFT code for their energies, our DFT code for the band edges and the permittivity, and pydefect 0.10.1 for the correction", "known_error": "Twenty donors' levels were 0.15 eV from measured ones on average, but the seven deeper than 0.1 eV were 0.4 off and the worst 1.4; formation energies were 0.5 eV off for Schottky and Frenkel pairs, nearly all in halides, and a like calculation of neutral oxygen vacancies was 0.8 eV off; those tests had no larger supercell. All those tests but the oxygen vacancies' had VASP's energies for the supercells, and not our DFT code's. The cells weren't relaxed again in our DFT code, which would usually change the energies only slightly."}, "notes": ["Only the nearest neighbours are listed, so longer bonds may be left out. An element's sites are numbered in the order in which the structure lists them. HSE06 often makes so wide a gap too narrow, by a few tenths of an eV or, in the widest, by over 2 eV, so levels may lie further from one edge or both than is given, and one just inside the true gap may be missed. The edges' error also passes into the formation energies of charged states, and of those with a shallow or localised carrier.", "The remaining notes are on the crystal's structure and ground state.", "The gap in r²SCAN is typically 20 to 30% too narrow, by our tests."], "caution": "Some of these results are doubtful; see the notes after them.", "structure": {"cell": {"a": 5.743, "b": 9.717, "c": 3.266}, "sites": [["Ca", "4g", 0.0702, 0.3184, 0], ["Sn", "2b", 0, 0, 0.5], ["O", "4g", 0.2274, 0.0483, 0], ["O", "4h", 0.1357, 0.8073, 0.5]], "relaxed_in": "r²SCAN", "starting_structure": "a measured one from the Crystallography Open Database"}, "values": {"host_band_gap_eV": 4.5, "stable_charges": null, "transition_levels": [{"charges": "+1/0", "above_valence_band_eV": null, "below_conduction_band_eV": null}, {"charges": "0/-1", "above_valence_band_eV": null, "below_conduction_band_eV": null}], "formation_energy_with_fermi_level_at_valence_band_top_eV": {"+1": -1.38, "0": null, "-1": 7.28}, "formation_energy_with_fermi_level_in_mid_gap_eV": 0.86, "growth_for_these_energies": {"favours_the_defect": "most", "chemical_potentials_from_elements_at_0_K_eV": {"Cl": -2.28, "O": -2.94}, "in_equilibrium_with": ["elemental Sn", "solid CaSnO₃ from the Materials Project", "solid Ca₄OCl₆ from the Materials Project"]}, "unpaired_electrons": {"+1": 0, "0": 1, "-1": 0}}, "ground_state": {"method": "r²SCAN", "program": "our DFT code", "energy_above_hull_meV_per_atom": 0, "magnetic_order": "none"}, "notes_on_the_results": {"notes": ["Charges from +1 to −1 were calculated, in a supercell of 84 atoms whose images lie 11.3 Å apart. There, at one mean-value k-point, away from Γ, VASP relaxed 23 defect structures with PBEsol, and then, with r²SCAN, the best at each charge that the defect held. A relaxation stops, often at its first step in the second functional, once it is predicted to gain under 4 meV more in the first or 8 meV in the second, and that gain is counted. One that runs out of steps may have up to 50 meV left. The size correction (after Kumagai and Oba) uses a static permittivity of 10.6 to 12.8 by axis. Each of two sites of O had its own search through the charges. The numbers here are for the site O1, on which the defect costs least in r²SCAN, to within 0.05 eV, at a charge of 0.", "Aligned by the mean electrostatic potential, HSE06's valence-band top lies 0.72 eV below r²SCAN's, and its conduction-band bottom 0.25 eV above r²SCAN's, whose gap is 3.52 eV with the supercell's settings. These values leave out spin–orbit coupling, which hardly changes the ground state's gap. Unless it is said below, a deep level stays put while those edges move, so its depth changes by that edge's shift.", "The formation energies and levels are from single points in our DFT code with r²SCAN, at the same k-point, on the structures that VASP relaxed: the perfect cell's and the defect's at charges of +1 and −1, and also as the trapped electron distorts it. The elements' energies are our DFT code's too, as the chemical potentials are. The structures, the spins, the orbitals that decide which states count, the changes in the larger supercell and the relaxation that follows a capture are VASP's. So are r²SCAN's own gap and band edges above. Any other structure's energy is VASP's, plus the two codes' difference at the nearest of those charges.", "With r²SCAN, VASP also relaxed the states that are stable or nearly so in a larger supercell, of 224 atoms whose images lie 15.0 Å apart, and corrected them likewise. That changed their energies by −0.03 eV at +1, −0.02 eV at 0 with the electron trapped and −0.21 eV at −1. The results include those changes, while the structures, the relaxation that follows a capture and any other state's energy are the first cell's. Counting from the valence-band top, the first cell alone gave (+1/0) at 4.16 eV. Not all of that is settled.", "The charges' crossing (+1/−1) lies 4.33 eV above the valence-band top.", "At a charge of +1, it has 3 Ca at 2.54 to 2.87 Å, 2 Sn at 2.59 Å and 6 O at 3.02 to 3.07 Å, where O had 2 Sn at 2.14 Å, 3 Ca at 2.36 to 2.78 Å and 5 O at 2.78 to 3.10 Å, and lies 0.3 Å off the site. At a charge of −1, it has 3 Ca at 2.56 to 2.84 Å, 2 Sn at 2.59 to 2.80 Å and 3 O at 3.02 to 3.06 Å, where O had 2 Sn at 2.14 Å, 3 Ca at 2.36 to 2.78 Å and 3 O at 2.90 to 3.10 Å. At a charge of 0 the defect has the localised electron. 37% of its orbital is on one Sn, with 41% in all on four O nearby. The Sn's 5 bonds to O, of 2.01 to 2.14 Å, lengthen by between 0.07 and 0.30 Å, and its bond to Cl, of 2.59 Å, lengthens by 0.17 Å.", "The following capture's numbers are only for information, and aren't settled, since the energy of one of its two charges isn't. At a charge of 0 the defect can capture a hole from the valence-band top, which frees 4.17 eV. The atoms then move, by 2.2 amu^½ Å in mass-weighted distance, and give 1.32 eV to phonons, so the emission peaks at 2.85 eV. Of that relaxation, 0.32 eV is the correction for the cell's size, mostly for the ions' polarisation beyond it. The motion and its forces are only those within the cell. By the forces that set off that motion, the phonons' mean energy is 56 meV, and so the Huang–Rhys factor is 23. That makes the band 0.64 eV wide at half its height in the cold, and 0.72 eV at 300 K. The two states' parabolas cross 1.5 eV up, which is the classical barrier to capture without light. Any error in HSE06's gap passes into these energies.", "The levels on the other site are only for information, and are from r²SCAN's energies in the first supercell, counted from HSE06's valence-band top. On O2 it costs 0.83 eV more in mid-gap, and has (+1/0) at 4.15 eV.", "At a charge of 0 the electron is loosely trapped. In our tests such ones came out up to 1.1 eV deeper than in HSE06, so that charge's energy and levels aren't settled.", "These numbers aren't settled, and are only for information. The charges that came out stable are +1, 0 and −1. With the Fermi level at the valence-band top, the formation energy came out at 2.79 eV at a charge of 0. A localised carrier's energy is from an orbital of the distorted cell without it, and moves with its band edge from r²SCAN to HSE06. Counted from the valence-band top, the runs put the level (+1/0) at 4.17 eV and the level (0/−1) at 4.49 eV.", "Cl₂ and O₂ are taken as no richer than at 1000 K and 1 bar, and all else is at 0 K. With the Fermi level less than 1.38 eV above the valence-band top its energy is below zero, so it would form until it had pushed the Fermi level back."]}, "run_times": {"this_property": ["Our DFT code, r²SCAN single point, 5 runs: from 6 s (14 atoms, 60 k-points) to 70 s (84 atoms, 1 k-point) on 4 vCPUs (Intel Xeon), summing to 4.0 min.", "Our DFT code, HSE06 single point with band energies (14 atoms, 30 k-points, bands at 7 k-points): 50 s on 16 vCPUs (AMD EPYC).", "Our DFT code, r²SCAN single point with band energies, 2 runs (14 atoms, 135 k-points): 12 s (bands at 4 k-points) and 31 s (bands at 16 k-points) on 4 vCPUs.", "Our DFT code, r²SCAN DFPT Γ-point phonons, permittivity and Born charges with their ground state (14 atoms, 60 k-points, further k-points of its own for the field's response): 73 s on 4 vCPUs (Intel Xeon).", "pydefect, finite-size charge corrections, 31 runs: 2 to 4 s each on 4 vCPUs, summing to 70 s.", "Its runs, timed or not, include those on the perfect crystal, and any on an element, but not those behind its hull of competing phases."]}}